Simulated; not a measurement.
{"formula": "SrCoGe2", "space_group": "Cmcm", "property": "magnetic moments under pressure", "method": {"name": "r²SCAN, from cells of slightly less and more volume with the shape and atoms relaxed, at 0 K", "program": "dft", "known_error": "In our tests of r²SCAN on three strongly magnetic metals, the net moment's fall with pressure was within 12% of the measured one in two of them, but three times too small in YFe₂, and in 29 crystals whose d ln m/d ln V was 1 or more, another meta-GGA found no magnetic order in half, and typically differed by a factor of two in the rest."}, "notes": ["The remaining notes are on the crystal's structure and ground state.", "r²SCAN puts the magnetic metals Cr, Fe and Co too low in energy beside many of their compounds, so one that has been made can seem unstable, most of all where that element is among its competing phases."], "caution": "Some of these results are doubtful; see the notes after them.", "values": {"log_moment_slope_with_log_volume": 8.35, "hydrostatic_bulk_modulus_GPa": 70.1}, "structure": {"cell": {"a": 4.455, "b": 16.88, "c": 4.193}, "sites": [["Sr", "4c", 0, 0.1062, 0.25], ["Co", "4c", 0, 0.316, 0.25], ["Ge", "4c", 0, 0.454, 0.25], ["Ge", "4c", 0, 0.75, 0.25]], "relaxed_in": "r²SCAN", "starting_structure": "a calculated one from the Alexandria database"}, "ground_state": {"method": "r²SCAN", "program": "dft", "energy_above_hull_meV_per_atom": 61, "magnetic_order": "antiferromagnetic"}, "notes_on_the_results": {"notes": ["With 2% less and more volume (steps of 0.02 in ln V), and the shape and atoms relaxed, in the same magnetic order, the pressure changes by +1.52 and −1.28 GPa, which is a bulk modulus of 70.1 GPa. Each 1% of volume changes a by 0.42%, b by 0.35% and c by 0.23%.", "The integral of the spin density's size, which is 0.26 μB per atom, changes by −15.38% when squeezed and by +18.02% when stretched, so d ln m/d ln V is 8.35.", "Its elastic constants give a hydrostatic bulk modulus of 35.7 GPa instead, so the modulus and any slopes are rough.", "The remaining notes are on the crystal's structure and ground state.", "Only some starts reach its moments, and DFT often gives such a metal moments that the real one lacks, so this one's may not be real.", "In its magnetic order, a distortion strains the crystal by up to 0.3% and shifts atoms by up to 0.04 Å, which is averaged out in the structure that is given."]}, "run_times": {"this_property": ["r²SCAN relaxation in a fixed cell, 9 runs (16 atoms, 294 k-points, spin-polarised): from 42 s (3 steps) to 79 s (4 steps) on 16 vCPUs (AMD EPYC), summing to 8.9 min."]}}